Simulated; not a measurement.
{"formula": "NiTiF6", "space_group": "R-3", "property": "altermagnetism and spin splitting", "method": {"name": "r²SCAN+U (U = 2.4 eV on Ni and 1.4 eV on Ti)", "program": "dft", "known_error": "Its classing of a given order agreed with a second analysis for all 137 antiferromagnets in our tests, so it is as sure as the calculated order and structure."}, "notes": ["The remaining notes are on the crystal's structure and ground state.", "In our tests on five chlorides and bromides, the gap in r²SCAN with a U was up to 1.5 eV too narrow. We have tested no fluoride, whose gap may be several eV too narrow.", "r²SCAN+U can choose the wrong magnetic order, or give one to a crystal that really has none."], "values": {"is_altermagnet": false, "largest_spin_moment_within_a_sphere_μB": 1.76}, "structure": {"cell": {"a": 5.098, "c": 13.456}, "sites": [["Ni", "3a", 0, 0, 0], ["Ti", "3b", 0, 0, 0.5], ["F", "18f", 0.0115, 0.3948, 0.2472]], "relaxed_in": "r²SCAN+U (U = 2.4 eV on Ni and 1.4 eV on Ti)", "starting_structure": "a calculated one, made by putting other elements into a structure from the Materials Project or the Crystallography Open Database and relaxing it with the learned potential PET-OMat"}, "ground_state": {"method": "r²SCAN+U", "program": "dft", "energy_above_hull_meV_per_atom": 0, "magnetic_order": "antiferromagnetic"}, "notes_on_the_results": {"notes": ["In the calculated order, spins are opposed in 2/3 of the Ni–Ni pairs at 5.10 Å and in 1/3 at 5.36 Å. The real crystal's pattern can be another.", "It isn't an altermagnet, since a translation takes one spin's atoms to the other's, which makes the two spins' bands the same at every k-point. None of the orders that were searched is one."]}}